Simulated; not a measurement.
{"formula": "RhIr2Pt", "space_group": "P4mm", "property": "plasma frequency and Fermi velocity", "method": {"name": "r²SCAN", "program": "The DFT code and BoltzTraP2 26.3.1", "known_error": "In our tests on 28 metals, its plasma frequencies missed the measured ones by 13% in the median and were mostly too high, most of all in the magnets Fe and FeSn, at 1.7 and 2.6 times the measured."}, "notes": ["BoltzTraP2 interpolated the bands from 315 irreducible k-points. The sums over the Fermi surface are at 300 K, without spin–orbit coupling. The plasma frequency is Drude's, unscreened. All electrons are taken to have one mean free path λ, which isn't calculated. Correlations that make electrons heavier are left out."], "structure": {"cell": {"a": 2.722, "c": 7.75}, "sites": [["Rh", "1a", 0, 0, 0], ["Ir", "1a", 0, 0, 0.4818], ["Ir", "1b", 0.5, 0.5, 0.2423], ["Pt", "1b", 0.5, 0.5, 0.7406]], "relaxed_in": "r²SCAN", "starting_structure": "a calculated one from the Alexandria database"}, "values": {"plasma_frequency_eV": 7.71, "rms_fermi_velocity_1e5_m_per_s": 5.72, "resistivity_times_mean_free_path_1e-16_ohm_m2": 4.98, "lowest_plasma_frequency_eV": 6.7, "highest_plasma_frequency_eV": 8.17, "resistivity_times_mean_free_path_along_best_axis_1e-16_ohm_m2": 4.38, "resistivity_times_mean_free_path_along_worst_axis_1e-16_ohm_m2": 6.9}, "ground_state": {"method": "r²SCAN", "program": "dft", "energy_above_hull_meV_per_atom": 16, "magnetic_order": "none"}, "notes_on_the_results": {"notes": ["The plasma frequency is 8.17 eV in the ab plane and 6.70 along c, with a root mean square of 7.71. On their own k-mesh, these sums have 1.00 states per eV and atom at the Fermi level.", "The resistivity times λ is 4.38 × 10⁻¹⁶ Ω m² in the ab plane and 6.90 along c, with a harmonic mean of 4.98."]}, "run_times": {"this_property": ["r²SCAN single point with band energies, 3 runs (4 atoms, 768 k-points): from 8 s (bands at 126 k-points) to 11 s (bands at 320 k-points) on 4 vCPUs (AMD EPYC), summing to 30 s.", "BoltzTraP2, band interpolation and Boltzmann transport, 2 runs (4 atoms, 11 bands): 19 s (126 irreducible k-points) and 20 s (315 irreducible k-points) on 4 vCPUs (AMD EPYC).", "Together these used 4.6 vCPU-minutes."]}}